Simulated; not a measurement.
{"formula": "Pd8CuTe2", "space_group": "Immm", "property": "orbital make-up of the electronic states", "method": {"name": "r²SCAN, with Löwdin's projections of the states", "program": "our DFT code", "known_error": "In our tests on 61 crystals, our DFT code and VASP agreed within 0.05 eV on a centre and 1 point on a share nine times in ten, but another choice of orbitals often changes a share by 10 to 60% of itself, and typically moves a centre by 0.1 eV, or by 0.3 for an early metal's d and 0.7 for a metal's p."}, "notes": ["Our DFT code projects the states on free atoms' orbitals, made orthogonal by Löwdin's method, and our own script averages over energy, so counts and shares are approximate.", "A shell's centre is the mean energy of the middle 80% of its filled states, over all its element's atoms, and its marks are the means around their 10% and 90% points. Its count includes its share of the bonds, so a formally empty shell has one too.", "Energies are from the Fermi level, and states are counted down to −12 eV, or −17 for Te 5s and Te 5p. A shell may have gaps between its marks, so its centre is a mean and needn't be a level. Weight in a distant band can pull a mark far out, and the centre too.", "Densities of states are of both spins, and are converged to about 5%, except beside narrow peaks and in dips. Those at the Fermi level are averaged over about 0.1 eV, so beside a steep edge they take in its tail.", "The rest of the states lies in shells that aren't named, such as most elements' outer s, or in no orbital, as between the atoms. Most metals' empty p shells aren't projected on, so their neighbours' counts and shares take in part of that weight.", "These states are calculated without spin–orbit coupling, which would split Te 5p."], "structure": {"cell": {"a": 4.037, "b": 7.578, "c": 11.853}, "sites": [["Pd", "4g", 0, 0.2694, 0], ["Pd", "4i", 0, 0, 0.1506], ["Pd", "8l", 0, 0.2435, 0.3391], ["Cu", "2b", 0, 0.5, 0.5], ["Te", "4j", 0.5, 0, 0.3284]], "relaxed_in": "r²SCAN", "starting_structure": "a calculated one from the Alexandria database"}, "values": {"filled_shells": {"Pd 4d": {"electrons_per_atom": 9.3, "centre_eV": -2.82, "lower_mark_eV": -4.9, "upper_mark_eV": -1.0}, "Cu 3d": {"electrons_per_atom": 9.8, "centre_eV": -1.95, "lower_mark_eV": -3.5, "upper_mark_eV": -0.9}, "Te 5s": {"electrons_per_atom": 1.7, "centre_eV": -12.73, "lower_mark_eV": -13.5, "upper_mark_eV": -5.0}, "Te 5p": {"electrons_per_atom": 3.9, "centre_eV": -5.24, "lower_mark_eV": -6.8, "upper_mark_eV": -1.2}}, "states_at_the_fermi_level_per_eV_per_atom": 0.38, "mean_states_per_eV_per_atom_in_ranges_from_the_fermi_level": {"−1.5 to 0 eV": 1.21, "−0.3 to 0 eV": 0.4, "0 to 0.3 eV": 0.46, "0 to 1.5 eV": 0.4}, "shares_at_the_fermi_level_percent": {"Pd 4d": 58, "Te 5p": 22, "Cu 3d": 3, "Te 5s": 3, "the rest": 13}, "states_at_the_fermi_level_per_eV_per_atom_of_its_element": {"Pd 4d": 0.31, "Cu 3d": 0.15, "Te 5s": 0.06, "Te 5p": 0.46}}, "ground_state": {"method": "r²SCAN", "program": "our DFT code", "energy_above_hull_meV_per_atom": 28, "magnetic_order": "none"}, "notes_on_the_results": {"notes": ["Within 1.5 eV of the Fermi level the density of states, per eV and atom and averaged over about 0.1 eV, is highest (1.94) at −1.05 eV. Within 1.5 eV of the Fermi level it is lowest (0.28) at the upper end of that range."]}, "run_times": {"this_property": ["Our DFT code, r²SCAN single point with density of states (11 atoms, 10×10×10 k-mesh, 18×18×18 k-mesh for the density of states): 58 s on 16 vCPUs (AMD EPYC)."]}}